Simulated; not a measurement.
{"formula": "BiB2O4F", "space_group": "P3_2", "property": "Seebeck coefficient against doping and temperature", "of": {"carriers": "electrons"}, "method": {"name": "Boltzmann equation at a constant relaxation time, on r²SCAN's bands with spin–orbit coupling", "program": "The DFT code and BoltzTraP2 26.3.1"}, "notes": ["BoltzTraP2 interpolated the bands from 153 k-points that symmetry leaves distinct, and misses further points near the edges by about 1 meV.", "Each mass is that of one parabolic band with as many electrons and the same conductivity or Seebeck coefficient.", "The values without an axis are for grains of all orientations side by side.", "While one sign of carrier conducts, the coefficient depends on how the relaxation time changes with energy, and not on its length. The second set of values has scattering in proportion to the density of states, which in doped crystals missed measurements by more, nearly always falling short, and sometimes had the wrong sign.", "The highest power factor is sought among the dopings of 10¹⁷ to 10²¹ per cm³ that give the coefficient the carriers' own sign, and leave the Fermi level within 0.5 eV of the gap.", "Doping only moves the Fermi level in the static crystal's bands, which is crude at 10²¹ per cm³. Phonon drag and polarons are left out, and whether the crystal can be so doped or so heated isn't calculated.", "The remaining notes are on the crystal's structure and ground state.", "With spin–orbit coupling a gap in r²SCAN is usually too narrow, so it needn't be nearer the real one than the gap without."], "caution": "Some of these results are doubtful; see the notes after them.", "structure": {"cell": {"a": 6.722, "c": 6.47}, "sites": [["Bi", "3a", 0.0393, 0.4331, 0], ["B", "3a", 0.017, 0.3965, 0.4506], ["B", "3a", 0.0237, 0.9035, 0.0018], ["O", "3a", 0.0375, 0.0946, 0.886], ["O", "3a", 0.149, 0.5914, 0.3149], ["O", "3a", 0.1529, 0.3528, 0.6007], ["O", "3a", 0.3108, 0.1089, 0.6404], ["F", "3a", 0.5763, 0.1445, 0.9025]], "relaxed_in": "r²SCAN", "starting_structure": "a measured one from the Crystallography Open Database"}, "values": {"net_doping_per_cm3": [1e+18, 1e+19, 1e+20, 1e+21], "seebeck_coefficient_microvolt_per_K": {"300 K": [-688, -490, -292, -102], "600 K": [-747, -548, -350, -152], "900 K": [-780, -581, -383, -185]}, "seebeck_coefficient_with_scattering_by_density_of_states_microvolt_per_K": {"300 K": [-650, -452, -255, -74], "600 K": [-728, -529, -332, -141], "900 K": [-774, -576, -378, -185]}, "seebeck_coefficient_by_axis_microvolt_per_K": {"a": {"300 K": [-697, -499, -302, -114], "600 K": [-754, -555, -357, -158], "900 K": [-777, -579, -380, -179]}, "c": {"300 K": [-675, -476, -278, -80], "600 K": [-734, -536, -338, -142], "900 K": [-784, -585, -387, -196]}}, "conductivity_over_relaxation_time_1e18_per_ohm_m_s": {"300 K": [0.0061, 0.06, 0.59, 4.5], "600 K": [0.0038, 0.037, 0.37, 3.1], "900 K": [0.0028, 0.028, 0.27, 2.4]}, "conductivity_over_relaxation_time_by_axis_1e18_per_ohm_m_s": {"a": {"300 K": [0.0054, 0.054, 0.53, 4.3], "600 K": [0.0036, 0.036, 0.36, 3.1], "900 K": [0.0027, 0.027, 0.27, 2.4]}, "c": {"300 K": [0.0073, 0.073, 0.71, 4.9], "600 K": [0.004, 0.04, 0.39, 3.1], "900 K": [0.0029, 0.029, 0.28, 2.5]}}, "fermi_level_above_the_conduction_band_bottom_eV": {"300 K": [-0.16, -0.1, -0.04, 0.04], "600 K": [-0.37, -0.25, -0.12, 0.01], "900 K": [-0.59, -0.41, -0.23, -0.04]}, "conductivity_mass_in_electron_masses": {"300 K": [4.7, 4.7, 4.8, 6.3], "600 K": [7.5, 7.5, 7.7, 9.1], "900 K": [10, 10, 10, 12]}, "seebeck_mass_in_electron_masses": {"300 K": [4.5, 4.5, 4.4, 3.7], "600 K": [3.6, 3.5, 3.5, 3.1], "900 K": [3.1, 3.1, 3.0, 2.8]}, "highest_power_factor_over_relaxation_time_1e10_W_per_m_K2_s": {"300 K": 6.6, "600 K": 7.7, "900 K": 8.2}, "doping_at_that_power_factor_per_cm3": {"300 K": 3e+20, "600 K": 6e+20, "900 K": 9e+20}, "seebeck_coefficient_at_that_power_factor_microvolt_per_K": {"300 K": -188, "600 K": -192, "900 K": -194}, "gap_of_these_bands_eV": 4.06}, "ground_state": {"method": "r²SCAN", "program": "dft", "energy_above_hull_meV_per_atom": 0, "magnetic_order": "none"}, "notes_on_the_results": {"notes": ["The bands have a gap of 4.06 eV, against a gap of 4.97 eV without spin–orbit coupling.", "Within 0.3 eV of their bottom, the conduction bands have minima at a point near k = (0.07, 0.4, 0.32) (6 valleys, with one spin) and at a point near k = (0.67, −0.33, 0.42) (2 valleys, with one spin, 0.17 eV higher). Here k is in the reciprocal axes of the conventional cell. Valleys with a barrier of under 15 meV between them count as one. Where the coupling parts the spins, a valley that is named for a point may lie beside it.", "The remaining notes are on the crystal's structure and ground state.", "Without spin–orbit coupling, a wide gap in r²SCAN of an oxide of Bi is typically within about 10% of the measured edge of absorption."], "on_the_method": {"known_error": "In our only tests with gaps over 1 eV in r²SCAN, on three oxides and TiCoSb, whose gaps reach 2.2 eV, it fell short of all 14 measured coefficients, typically by a third."}}, "run_times": {"this_property": ["r²SCAN+SOC single point with band energies, 3 runs (24 atoms, 4×4×4 k-mesh): from 30 s (bands at 9 k-points) to 1.9 min (bands at 148 k-points) on 16 vCPUs (AMD EPYC), summing to 3.0 min.", "BoltzTraP2, band interpolation and Boltzmann transport (24 atoms, 24 bands, 153 irreducible k-points): 8 s on 4 vCPUs (Intel Xeon).", "BoltzTraP2, band interpolation and search for valleys (24 atoms, 24 bands, 153 irreducible k-points): 2 s on 4 vCPUs (Intel Xeon).", "Together these used 48 vCPU-minutes."]}}